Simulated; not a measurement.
{"formula": "HfMnSb2", "space_group": "P-3m1", "property": "dilute substitutional solute", "of": {"solute": "Te"}, "method": {"name": "r²SCAN supercell, relaxed in a fixed cell and corrected for its strain", "program": "dft", "known_error": "In pure non-magnetic metals, plain r²SCAN missed 22 measured heats of solution by 0.13 eV on average and up to 0.5, 32 changes of volume by 0.6 Å³ and up to 3.8, with transition metals' the worst, and 18 bindings with a vacancy by 0.07 eV and up to 0.2, and all three heats at saturation were 0.3 to 0.7 eV too high; no compound was checked; no magnet was checked in this functional."}, "notes": ["One atom of Te took the place of one of Sb or Hf or Mn in a ferromagnetic supercell of 48 atoms that repeats every 10.4 Å, and the atoms were relaxed in the fixed cell. Each of three unlike sites was calculated.", "The values leave out spin–orbit coupling.", "The remaining notes are on the crystal's structure and ground state.", "r²SCAN can give a metal moments that are too large, or that the real one lacks, and can choose the wrong order."], "values": {"replaces": "Sb", "heat_of_solution_from_its_element_eV": -0.92, "chemical_potential_of_the_replaced_atom_for_that_heat_from_its_element_eV": -0.52, "heat_of_solution_at_saturation_eV": 0.3, "change_of_volume_Å3_per_solute_atom": 2.4}, "structure": {"cell": {"a": 4.076, "c": 6.513}, "sites": [["Hf", "1a", 0, 0, 0], ["Mn", "1b", 0, 0, 0.5], ["Sb", "2d", "1/3", "2/3", 0.2636]], "relaxed_in": "r²SCAN", "starting_structure": "a calculated one from the Materials Cloud three-dimensional crystals database, as copied in the data set Massive Atomic Diversity"}, "ground_state": {"method": "r²SCAN", "program": "dft", "energy_above_hull_meV_per_atom": 0, "magnetic_order": "ferromagnetic"}, "notes_on_the_results": {"notes": ["Its heat of solution on Sb is −0.92 eV, counted from trigonal Te (space group P3_121), so dissolving it gives off heat. That is for the growth of the host that favours the solute most, with a chemical potential, counted from the element at 0 K, of −0.52 eV for Sb, in equilibrium with elemental Mn and solid HfSb from the Materials Project. The heat would be 2.33 eV on Hf and 2.46 eV on Mn, in the growth that favours each. So those differences needn't be site preferences. The Te prefers the site of Sb to that of Hf by 3.71 eV where the host is grown poorest in Sb, and the site of Sb to that of Hf by 2.84 eV where it is poorest in Hf or Mn. At saturation the heat on Sb is 0.30 eV, with chemical potentials, counted from the elements at 0 K, of −1.04 eV for Te and −0.35 eV for Sb, in equilibrium with solid HfSb from the Materials Project and solid MnTe from our own calculations. That heat depends on how stable solid MnTe really is, for which only a predicted structure was used. The higher the heat at saturation, the less dissolves.", "With the Te on Sb, relaxing moves the nearest atoms: 3 Mn by 0.05 Å outwards; 3 Hf by 0.02 Å outwards. The Te ends 0.03 Å off the site, and as nearest neighbours has 3 Mn at 2.88 Å and 3 Hf at 2.92 Å. By the cell's stress and the host's bulk modulus, each atom of Te would swell the crystal by 2.4 Å³, or 10% of a mean atom's volume. The Te has next to no moment. It changes the crystal's net moment by +0.08 μB.", "On Hf the Te would change the volume by +16.6 Å³, ends 0.68 Å off the site, and has 1 Mn at 2.72 Å and 3 Sb at 2.85 Å. On Mn it would change the volume by +21.9 Å³, and has 6 Sb at 2.89 to 3.08 Å and 2 Hf at 2.95 to 3.69 Å.", "No site between the atoms was calculated. Each cell was relaxed again after the Te had been pushed 0.3 Å off its place, so that no symmetry could hold it. That lowered the cell's energy by 0.06 eV for the lone Te on Hf and 0.02 eV for the lone Te on Mn, and the results above are for those forms. A lower form may still have been missed. Zero-point motion and the entropy of vibrations are left out."]}, "run_times": {"this_property": ["Choice of a supercell: 3 s on 16 vCPUs (Intel Xeon).", "r²SCAN single point, 8 runs (spin-polarised): from 32 s (4 atoms, 1,344 k-points) to 9.4 min (48 atoms, 112 k-points) on 16 vCPUs, summing to 27 min.", "r²SCAN relaxation in a fixed cell, 11 runs (48 atoms, 3×3×3 k-mesh, spin-polarised): from 47 s (4 steps) to 4.5 min (8 steps) on 16 vCPUs, summing to 27 min.", "Together these used 14 vCPU-hours.", "Its runs, timed or not, include those on the perfect crystal, but not any shared ones behind its elements' energies and its competing phases."]}}